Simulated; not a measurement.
{"formula": "ZnTe", "space_group": "F-43m", "property": "point defect", "of": {"defect": "Tb on Zn's site"}, "method": {"name": "r²SCAN+rVV10 supercell at one k-point, searched from several starting structures in PBEsol, corrected for its size, and set against HSE06's band edges, with the energies of the states that are stable or nearly so from a larger supercell of 128 atoms, with the 4f electrons of Tb held in the core, as many as Tb³⁺ has", "program": "VASP 6.6.1, with our DFT code for the band edges and the permittivity, and pydefect 0.10.1 for the correction", "known_error": "This sort of defect wasn't checked systematically, but donors' levels deeper than 0.1 eV were 0.4 eV from measured ones on average, and anion vacancies' 0.6 eV; any level at which the 4f shell of Tb gains or loses an electron is missing, and so is any charge that needs one; formation energies were 0.5 eV off for Schottky and Frenkel pairs, nearly all in halides, and a like calculation of neutral oxygen vacancies was 0.8 eV off; those tests had no larger supercell."}, "notes": ["Charges from +1 to −3 were calculated, in a supercell of 54 atoms whose images lie 12.9 Å apart. There, at one mean-value k-point, away from Γ, VASP relaxed 20 defect structures with PBEsol, and then, with r²SCAN+rVV10, the best at each charge that the defect held. A relaxation stops, often at its first step in the second functional, once it is predicted to gain under 4 meV more in the first or 8 meV in the second, and that gain is counted. One that runs out of steps may have up to 50 meV left. The size correction (after Kumagai and Oba) uses a static permittivity of 10.3.", "This Tb has its usual valence at a charge of +1, so at −1 the last electrons may be trapped on the host's atoms beside it. Only the nearest neighbours are listed, so longer bonds may be left out.", "The remaining notes are on the crystal's structure and ground state.", "The gap in r²SCAN+rVV10 is typically 20 to 30% too narrow, by our tests.", "With spin–orbit coupling a gap in r²SCAN+rVV10 is usually too narrow, so it needn't be nearer the real one than the gap without."], "caution": "Some of these results are doubtful; see the notes after them.", "values": {"host_band_gap_eV": 2.32, "stable_charges": [1, -1], "transition_levels": [{"charges": "+1/-1", "above_valence_band_eV": 2.03, "below_conduction_band_eV": 0.29}], "formation_energy_with_fermi_level_at_valence_band_top_eV": {"+1": 0.65, "-1": 4.71, "-2": 7.52, "-3": 10.02}, "formation_energy_with_fermi_level_in_mid_gap_eV": 1.8, "growth_for_these_energies": {"favours_the_defect": "most", "chemical_potentials_from_elements_at_0_K_eV": {"Tb": -2.65, "Zn": -0.03}, "in_equilibrium_with": ["solid Tb₂Te₃ from the Materials Project", "solid TbZn₁₁ (structure by analogy)"]}}, "structure": {"cell": {"a": 6.082}, "sites": [["Zn", "4a", 0, 0, 0], ["Te", "4c", 0.25, 0.25, 0.25]], "relaxed_in": "r²SCAN+rVV10", "starting_structure": "a measured one from the Crystallography Open Database"}, "ground_state": {"method": "r²SCAN+rVV10", "program": "our DFT code", "energy_above_hull_meV_per_atom": 0, "magnetic_order": "none"}, "notes_on_the_results": {"notes": ["Aligned by the mean electrostatic potential, HSE06's valence-band top lies 0.26 eV below r²SCAN+rVV10's, and its conduction-band bottom 0.22 eV above r²SCAN+rVV10's, whose gap is 1.84 eV with the supercell's settings. These values leave out spin–orbit coupling, which narrows the ground state's gap by 0.28 eV. Unless it is said below, a deep level stays put while those edges move, so its depth changes by that edge's shift.", "With r²SCAN+rVV10, VASP also relaxed the states that are stable or nearly so in a larger supercell, of 128 atoms whose images lie 17.2 Å apart, and corrected them likewise. That changed their energies by −0.03 eV at +1, −0.06 eV at 0, −0.06 eV at 0 with the electron trapped and +0.01 eV at −1. The results include those changes, while the structures and any other state's energy are the first cell's. Counting from the valence-band top, the first cell alone gave (+1/−1) at 2.02 eV.", "The level (+1/−1) takes more than one electron at once (negative U), and there the charge 0 lies 0.17 eV higher with its electron self-trapped (and its self-interaction taken out).", "At a charge of +1, it has 4 Te at 2.89 to 2.92 Å, where Zn had 4 Te at 2.63 Å. At a charge of −1, it has 1 Zn at 2.79 Å and 4 Te at 2.89 to 2.99 Å, where Zn had 4 Te at 2.63 Å, and lies 0.3 Å off the site, and one Zn atom has moved 1.9 Å towards the defect's site.", "At a charge of −3 it or the atoms near it can rearrange, but the best such structure that was found misses being stable by 0.67 eV where it comes nearest: it has 2 Zn at 2.77 Å and 4 Te at 2.84 to 3.11 Å, where Zn had 4 Te at 2.63 Å, and lies 0.8 Å off the site, and 2 Zn atoms have moved 1.6 to 1.7 Å towards the defect's site.", "At a charge of −3 at least one starting structure didn't settle, or rearranged the whole cell, and is left out. The 4f electrons of Tb are held in the core, so any band edge, level or trapping that they would bring is left out.", "These further numbers aren't settled. The distortion that traps the electron costs 0.13 eV, so that its light would peak at 2.08 eV.", "With the Fermi level at the valence-band top, the formation energy is 2.85 eV at a charge of 0. By these runs that charge is never stable."]}, "run_times": {"this_property": ["Our DFT code, r²SCAN single point, 2 runs (2 atoms): 4 s (6×6×6 k-mesh) and 5 s (9×9×9 k-mesh) on 4 vCPUs (AMD EPYC).", "Our DFT code, r²SCAN single point with band energies, 3 runs (2 atoms): from 3 s (6×6×6 k-mesh, bands at 9 k-points) to 4 s (6×6×6 k-mesh, bands at 45 k-points) on 4 vCPUs (AMD EPYC), summing to 10 s.", "Our DFT code, HSE06 single point with band energies (2 atoms, 6×6×6 k-mesh, bands at 3 k-points): 14 s on 16 vCPUs (AMD EPYC).", "Our DFT code, r²SCAN DFPT Γ-point phonons, permittivity and Born charges with their ground state (2 atoms, 7×7×7 k-mesh, 7×7×7 k-mesh for the density and further k-points of its own for the field's response): 13 s on 4 vCPUs (AMD EPYC).", "pydefect, finite-size charge corrections, 30 runs: 1 to 3 s each on 4 vCPUs, summing to 70 s.", "Its runs, timed or not, include those on the perfect crystal, and any on an element, but not those behind its hull of competing phases."]}}